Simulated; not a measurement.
{"formula": "ScCu3Zn2", "space_group": "P6_3/mmc", "property": "optical response and colour of a metal", "method": {"name": "r²SCAN", "program": "dft", "known_error": "In our tests on 21 metals, its reflectance near 633 nm missed the measured one by 4 percentage points in the median, but by 19 to 28 in copper, TiN and AuAl₂, and in an earlier test by 38 in VN."}, "notes": ["The spectrum is that of independent particles, without local fields or spin–orbit coupling. The free electrons' damping isn't calculated, but taken as 0.1 eV. The transitions between bands are smeared by 0.1 eV, and their lifetimes, which would smooth peaks and dips, are left out.", "A reflectance is a flat surface's at normal incidence, and the colour is that of its mirror reflection in daylight. They and ε are means over polarisations. The film is free-standing and has that mean ε, and the sunlight is AM1.5G. The sphere is far smaller than the wavelength, and a value for a range is a mean over photon energy. The dip is the lowest clear local minimum from 390 to 750 nm, and its place is only rough.", "r²SCAN puts the filled d bands of Cu too high, so any transitions from them begin too low, in a true metal by some tenths of an eV.", "The lowest plasmon is taken as the first energy at which ε₁ rises through zero with an ε₂ under 2, or under 5 if that zero is sharp. The strongest peak of energy loss can lie far higher. Over 8 eV ε₁ often grazes zero, so the plasmon can be many eV wide, and another zero could have counted. Its energy hasn't been tested against measurement."], "values": {"unscreened_plasma_energy_of_free_electrons_eV": 5.6, "polarisation_of_plasmon_and_onset": "none, as they are those of the mean ε", "lowest_plasmon_eV": 12.92, "interband_onset_eV": null, "reflectance_percent": {"450 nm": 42, "550 nm": 58, "633 nm": 67, "650 nm": 68}, "permittivity_at_633_nm": {"ε1": -10, "ε2": 12}, "dip_in_reflectance": {"wavelength_nm": 460, "reflectance_percent": 42}, "interband_ε2": {"0.5 eV": 89, "0.75 eV": 61, "1 eV": 35, "1.25 eV": 21, "1.5 eV": 16, "2 eV": 12, "3 eV": 9.6, "5 eV": 6.2}, "plasmonic_quality_−ε1/ε2_at_633_nm": 0.82, "colour_CIELAB": {"L*": 81, "a*": 2, "b*": 16, "C*": 16}, "sunlight_absorbed_by_an_opaque_piece_percent": 31, "daylight_through_a_10_nm_film_percent": 38, "width_of_hyperbolic_range_eV": 0.0, "absorption_of_a_small_sphere_in_water_um2_per_um3": {"400 to 700 nm": 24, "700 to 1350 nm": 3.8}, "mean_interband_ε2_from_800_to_2500_nm": 41}, "structure": {"cell": {"a": 4.144, "c": 11.467}, "sites": [["Sc", "2b", 0, 0, 0.25], ["Cu", "2a", 0, 0, 0], ["Cu", "4f", "1/3", "2/3", 0.1343], ["Zn", "4f", "1/3", "2/3", 0.5834]], "relaxed_in": "r²SCAN", "starting_structure": "a calculated one from the Alexandria database"}, "ground_state": {"method": "r²SCAN", "program": "dft", "energy_above_hull_meV_per_atom": 52, "magnetic_order": "none"}, "notes_on_the_results": {"notes": ["The mean ε₁ first rises through zero at 2.79 eV, but with an ε₂ of 8.8 that is too damped to count as a plasmon. The lowest zero that is sharp, or has little loss, is the plasmon at 12.92 eV.", "Up to 8 eV, the mean ε₂ of the transitions between bands has a local peak of 13 at 4.2 eV. It is already over 1 at 0.3 eV, the lowest energy that is looked at, so no onset is given. A clear window, in which it stays under 1 just above the plasmon, is looked for only where the plasmon lies under 5 eV.", "At 633 nm, depending on the polarisation, it reflects 66% across c and 69% along c, a contrast of 3 points.", "The absorption of a small sphere of it in water has no strong, clear peak between 0.5 and 5 eV, but rises to 80 μm² per μm³ by 5 eV. The sphere's plasmon needs ε₁ near −3.5 and a small ε₂.", "From 2.55 eV to 4.09 eV, ε₁ is negative for one polarisation and positive for another. But to count as hyperbolic it has to be larger in size than ε₂ in both, and no such range is 0.05 eV wide. Within that stretch it comes nearest at 2.96 eV, where ε is 3.4 + 9.9i across c and −5.6 + 8.9i along c."]}, "run_times": {"this_property": ["r²SCAN single point with independent-particle optics (12 atoms, 484 k-points, 157 bands, k·p interpolation between the k-points): 2.8 min on 4 vCPUs (Intel Xeon)."]}}